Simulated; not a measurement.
{"material": "amorphous Sc₀.₈Si₀.₂O₁.₆ on monolayer WS₂", "family": "amorphous insulators on monolayer channels", "design": {"channel": "WS2", "host": "Sc", "guest": "Si", "share": 0.2, "nitrogen": 0}, "what": "one periodic stack of amorphous Sc₀.₈Si₀.₂O₁.₆ and monolayer WS₂, with two interfaces", "formula": "Sc36W12H8O76S24Si9", "method": "A stack is periodic, with one perfect trigonal prismatic sheet of 12 formula units between the two faces of a film of the insulator. The film was melted and quenched alone by the learned potential PET-MAD, with every mass set to 25 u, and four hydrogens on each face, which extra anions balance (two H₂O in an oxide). Restraints kept it within 21 Å, the anions apart, and each hydrogen on an anion near its face. That potential, with D3's dispersion, laid the sheet on the film and set the stack's height. Then r²SCAN+rVV10 relaxed its atoms for up to about eight steps at Γ, and r²SCAN at one other k-point lined up the sheet and the film's middle by the potentials at their atoms. The insulator's edges are medians over 6 cells of the glass alone, which PET-MAD quenched and r²SCAN relaxed. They are from PBE0 with 1/ε∞ of exact exchange, in one snapshot of PET-MAD's zero-point and 300 K vibrations. The sheet is cut from the 2H crystal, as r²SCAN+rVV10 relaxes that. Its edges are the free sheet's in HSE06, each moved as spin–orbit coupling moves r²SCAN's. The code is our DFT code, but for the crystal, the spin–orbit shifts and the glass's ε∞, which are VASP's.", "check_against_measurements": {"summary": "This method failed its check, against 20 barriers for holes by photoemission on MoS₂ and WS₂ of one or more layers. A change of insulator was 1.31 eV off (root mean square), where 0.5 was allowed and predicting no change gives 1.28. The values were 1.0 eV off, and the worst, one each of TiO₂ and ZnO, 2.5 eV. Three changes of channel on silica were 0.95 eV off, against 0.57. Six conduction edges by internal photoemission were from 0.4 eV too low to 1.4 eV too high. These figures are from before hydrogen was tethered to the anions in the melt. The channel's gap, which the barrier for electrons subtracts, is unchecked, as are the density, the permittivity and the bonds.", "properties": {}}, "caveats": ["The barriers rest on the dipoles of the film's faces, which the potential and the assumed amount of hydrogen set, and the standard errors leave that out. The potential feels no long-range field, and nothing keeps a film unpolarised. So a stack's barriers are for the film's middle, between faces whose own can differ by 2 eV. An insulator that is grown on a sheet may meet it quite differently, and its screening of the sheet's gap isn't included.", "A stack has a gap if r²SCAN gives it over 0.3 eV at its one k-point. The others are averaged in, and the mean is unsound if they are the majority.", "By our own rule, a cell is partly crystallised if its cations' strongest Bragg peak is over half a perfect crystal's. Glassy ones have 0.15 to 0.4 of it, and some lie between.", "The hybrid's gaps of these glasses can miss those of real films by about 2 eV either way. Silica's is 9.9 eV against a measured 8.9 (Afanas'ev and Stesmans, 2000).", "The quick quench leaves defects in some films, such as molecules of water, or silicon with under four anions."], "this_stack": {"electron_barrier_ev": 2.821, "hole_barrier_ev": 1.573, "r2scan_gap_at_one_k_point_ev": 2.438}, "mean_of_all_stacks": {"electron_barrier_ev": 2.26, "hole_barrier_ev": 2.135, "percent_with_a_gap": 100.0}, "partly_crystallised": false, "strongest_bragg_peak_of_the_cations": 0.263, "closest_pair_across_without_hydrogen": {"atoms": "S–O", "angstrom": 2.97}, "hydrogens_on_no_anion": 0, "oxygens_with_two_or_more_hydrogens": 1, "silicons_with_under_four_anions": 0, "quench_ps": 14.4, "structure_from_learned_potential": {"lattice_angstrom": [[10.97, 0.0, 0.0], [-5.485, 9.5, 0.0], [0.0, 0.0, 24.908]], "sites_fractional": [["W", 0.1697, 0.6718, 0.0519], ["S", 0.8352, 0.3385, 0.9879], ["S", 0.8342, 0.3386, 0.1137], ["W", 0.3354, 0.0063, 0.0506], ["S", 0.0032, 0.6707, 0.9905], ["S", 0.0006, 0.6716, 0.1139], ["W", 0.1691, 0.173, 0.0508], ["S", 0.8375, 0.8414, 0.9878], ["S", 0.834, 0.8387, 0.1127], ["W", 0.3348, 0.5052, 0.0502], ["S", 0.0029, 0.1732, 0.9883], ["S", 0.0016, 0.1721, 0.1135], ["W", 0.502, 0.8394, 0.0505], ["S", 0.1678, 0.5058, 0.9881], ["S", 0.1692, 0.5049, 0.1138], ["W", 0.5014, 0.3387, 0.0498], ["S", 0.1672, 0.0053, 0.9877], ["S", 0.1686, 0.0062, 0.1133], ["W", 0.6685, 0.6729, 0.0492], ["S", 0.3348, 0.3386, 0.9874], ["S", 0.3367, 0.3401, 0.1131], ["W", 0.8353, 0.0064, 0.0505], ["S", 0.5011, 0.673, 0.987], ["S", 0.5026, 0.6726, 0.1123], ["W", 0.6683, 0.1722, 0.0505], ["S", 0.3337, 0.8385, 0.9886], ["S", 0.3367, 0.8405, 0.1136], ["W", 0.8344, 0.5039, 0.0509], ["S", 0.5018, 0.1719, 0.9875], ["S", 0.5022, 0.1739, 0.1131], ["W", 0.0021, 0.8393, 0.0511], ["S", 0.6697, 0.5054, 0.9871], ["S", 0.6676, 0.5069, 0.1115], ["W", 0.0018, 0.3392, 0.0509], ["S", 0.6686, 0.0057, 0.9878], ["S", 0.6684, 0.0056, 0.1132], ["Sc", 0.2293, 0.8678, 0.6078], ["O", 0.1493, 0.7061, 0.4841], ["O", 0.4019, 0.8207, 0.8656], ["Sc", 0.9378, 0.8637, 0.7089], ["Sc", 0.4995, 0.9695, 0.7973], ["O", 0.2272, 0.126, 0.375], ["Sc", 0.4983, 0.4268, 0.7938], ["Sc", 0.2823, 0.0703, 0.4993], ["O", 0.8681, 0.5889, 0.318], ["O", 0.4157, 0.8842, 0.5883], ["Sc", 0.0276, 0.4918, 0.6542], ["O", 0.2332, 0.4687, 0.6523], ["Sc", 0.6115, 0.9197, 0.3983], ["O", 0.7253, 0.3698, 0.4443], ["O", 0.6831, 0.7838, 0.4034], ["O", 0.3551, 0.3006, 0.6656], ["Sc", 0.5064, 0.932, 0.6696], ["O", 0.2023, 0.3444, 0.7383], ["O", 0.5525, 0.5633, 0.4638], ["O", 0.862, 0.6409, 0.4206], ["O", 0.4243, 0.7415, 0.3673], ["O", 0.4891, 0.8374, 0.4667], ["O", 0.3911, 0.8093, 0.7428], ["O", 0.0788, 0.8632, 0.5549], ["Si", 0.629, 0.2086, 0.4655], ["O", 0.0837, 0.1841, 0.648], ["O", 0.3609, 0.2182, 0.7704], ["O", 0.586, 0.2977, 0.6376], ["O", 0.8922, 0.4615, 0.7898], ["O", 0.6744, 0.2979, 0.3355], ["O", 0.6627, 0.4362, 0.2315], ["O", 0.6562, 0.9107, 0.8105], ["O", 0.1358, 0.4795, 0.8209], ["O", 0.5838, 0.7777, 0.5575], ["O", 0.0678, 0.7895, 0.665], ["Sc", 0.8665, 0.6454, 0.8117], ["Si", 0.9319, 0.1425, 0.4854], ["O", 0.6805, 0.1417, 0.8318], ["O", 0.9107, 0.8977, 0.6257], ["Si", 0.7803, 0.0681, 0.8322], ["O", 0.1445, 0.0977, 0.8365], ["O", 0.8556, 0.0418, 0.8829], ["O", 0.0238, 0.1344, 0.4317], ["O", 0.3456, 0.9741, 0.677], ["Si", 0.064, 0.5519, 0.7876], ["O", 0.0859, 0.5423, 0.398], ["O", 0.8861, 0.8515, 0.8015], ["Sc", 0.678, 0.7534, 0.7765], ["Sc", 0.429, 0.3101, 0.5866], ["O", 0.2966, 0.4917, 0.4214], ["Si", 0.7231, 0.1874, 0.3537], ["Si", 0.0729, 0.0305, 0.4014], ["O", 0.7489, 0.8612, 0.7087], ["O", 0.1331, 0.9765, 0.7432], ["O", 0.1796, 0.3181, 0.3333], ["O", 0.6767, 0.1786, 0.5245], ["O", 0.3173, 0.9792, 0.8037], ["Sc", 0.3513, 0.4416, 0.4948], ["Sc", 0.8972, 0.7015, 0.5967], ["O", 0.8588, 0.5149, 0.6389], ["Sc", 0.4963, 0.5849, 0.3845], ["O", 0.2799, 0.2415, 0.5128], ["Sc", 0.8852, 0.479, 0.3819], ["Sc", 0.5796, 0.9578, 0.5398], ["Sc", 0.7105, 0.5222, 0.4855], ["O", 0.9439, 0.7537, 0.8855], ["O", 0.4936, 0.5783, 0.7506], ["Si", 0.2935, 0.2709, 0.3409], ["Sc", 0.6743, 0.7777, 0.4877], ["O", 0.106, 0.9523, 0.4505], ["Sc", 0.0858, 0.3581, 0.3953], ["O", 0.629, 0.6069, 0.3235], ["O", 0.443, 0.3803, 0.3676], ["O", 0.2616, 0.56, 0.5149], ["Sc", 0.9637, 0.9437, 0.8693], ["O", 0.8121, 0.7309, 0.5175], ["Sc", 0.7429, 0.3545, 0.5798], ["Sc", 0.7024, 0.5009, 0.6831], ["O", 0.6612, 0.1273, 0.4165], ["Sc", 0.8931, 0.1758, 0.6274], ["Sc", 0.6873, 0.806, 0.6314], ["O", 0.6933, 0.0147, 0.6201], ["O", 0.9399, 0.3525, 0.587], ["O", 0.0913, 0.7079, 0.8028], ["O", 0.1582, 0.6358, 0.5986], ["O", 0.2915, 0.0831, 0.5838], ["O", 0.8241, 0.6617, 0.7329], ["O", 0.8913, 0.2936, 0.3618], ["O", 0.8891, 0.2918, 0.6897], ["Sc", 0.7732, 0.2633, 0.7574], ["Sc", 0.0798, 0.0456, 0.587], ["O", 0.6221, 0.3599, 0.745], ["Sc", 0.2027, 0.8266, 0.7334], ["O", 0.5853, 0.094, 0.7283], ["O", 0.4084, 0.479, 0.5725], ["Si", 0.2195, 0.3201, 0.6752], ["Sc", 0.8155, 0.7316, 0.358], ["Sc", 0.4631, 0.1921, 0.7023], ["O", 0.4732, 0.7282, 0.6587], ["O", 0.4603, 0.1305, 0.4666], ["O", 0.3319, 0.3892, 0.8465], ["Sc", 0.3602, 0.6315, 0.589], ["O", 0.7725, 0.0043, 0.4788], ["O", 0.9074, 0.1786, 0.7922], ["Sc", 0.0574, 0.5099, 0.5284], ["O", 0.3661, 0.2561, 0.2834], ["O", 0.7011, 0.6314, 0.6279], ["O", 0.1321, 0.5871, 0.7256], ["O", 0.9756, 0.1191, 0.5457], ["O", 0.5978, 0.3777, 0.5385], ["Sc", 0.003, 0.7558, 0.4824], ["Si", 0.2376, 0.0691, 0.7921], ["O", 0.6702, 0.0351, 0.329], ["O", 0.9638, 0.9284, 0.3583], ["Sc", 0.5947, 0.412, 0.3038], ["Sc", 0.1282, 0.2952, 0.8101], ["O", 0.8881, 0.5484, 0.5331], ["Sc", 0.3443, 0.6088, 0.7195], ["Sc", 0.2826, 0.6714, 0.4419], ["O", 0.6656, 0.5827, 0.8276], ["O", 0.9822, 0.3094, 0.4768], ["H", 0.396, 0.7438, 0.331], ["H", 0.6596, 0.4897, 0.2016], ["H", 0.3126, 0.2075, 0.2522], ["H", 0.8621, 0.5668, 0.2801], ["H", 0.4474, 0.8027, 0.8952], ["H", 0.3502, 0.4654, 0.8705], ["H", 0.3095, 0.7994, 0.8775], ["H", 0.9823, 0.722, 0.9134]]}, "structure_after_r2scan": {"lattice_angstrom": [[10.97, 0.0, 0.0], [-5.485, 9.5, 0.0], [0.0, 0.0, 24.908]], "sites_fractional": [["W", 0.2376, 0.729, 0.051], ["S", 0.9026, 0.3956, 0.9869], ["S", 0.903, 0.3962, 0.1132], ["W", 0.4034, 0.0632, 0.0502], ["S", 0.0727, 0.7292, 0.9884], ["S", 0.0696, 0.7291, 0.1134], ["W", 0.2363, 0.2296, 0.0498], ["S", 0.9047, 0.8981, 0.9872], ["S", 0.9025, 0.8959, 0.1125], ["W", 0.4034, 0.5625, 0.05], ["S", 0.0698, 0.2299, 0.9866], ["S", 0.0698, 0.2296, 0.113], ["W", 0.5706, 0.8963, 0.0505], ["S", 0.2366, 0.5628, 0.9872], ["S", 0.2368, 0.5615, 0.1134], ["W", 0.5696, 0.3958, 0.0499], ["S", 0.2366, 0.0628, 0.9869], ["S", 0.2366, 0.0633, 0.1131], ["W", 0.7363, 0.7292, 0.0491], ["S", 0.4032, 0.396, 0.9867], ["S", 0.4032, 0.3959, 0.113], ["W", 0.9029, 0.0639, 0.0499], ["S", 0.5693, 0.7298, 0.9866], ["S", 0.5707, 0.7288, 0.1128], ["W", 0.7358, 0.2294, 0.0504], ["S", 0.4037, 0.8957, 0.9878], ["S", 0.4041, 0.8969, 0.1135], ["W", 0.9031, 0.5624, 0.05], ["S", 0.5697, 0.2291, 0.9869], ["S", 0.5694, 0.2297, 0.1134], ["W", 0.0706, 0.8963, 0.0502], ["S", 0.7361, 0.5616, 0.9866], ["S", 0.7366, 0.5637, 0.1121], ["W", 0.0696, 0.396, 0.05], ["S", 0.7354, 0.0634, 0.9875], ["S", 0.7368, 0.0632, 0.1135], ["Sc", 0.2096, 0.8499, 0.6084], ["O", 0.1352, 0.6952, 0.4854], ["O", 0.3525, 0.781, 0.8602], ["Sc", 0.9182, 0.8435, 0.7091], ["Sc", 0.48, 0.9507, 0.7986], ["O", 0.2119, 0.1109, 0.3755], ["Sc", 0.4767, 0.4085, 0.7943], ["Sc", 0.2624, 0.0504, 0.501], ["O", 0.8516, 0.5745, 0.3189], ["O", 0.3978, 0.8696, 0.5887], ["Sc", 0.0088, 0.479, 0.6546], ["O", 0.2159, 0.4543, 0.6529], ["Sc", 0.5946, 0.9045, 0.3978], ["O", 0.7042, 0.353, 0.4448], ["O", 0.6654, 0.7676, 0.4032], ["O", 0.3383, 0.2872, 0.6662], ["Sc", 0.489, 0.9168, 0.67], ["O", 0.1834, 0.329, 0.7391], ["O", 0.5336, 0.5483, 0.4638], ["O", 0.843, 0.6247, 0.4212], ["O", 0.4064, 0.7267, 0.3677], ["O", 0.4748, 0.8207, 0.467], ["O", 0.3727, 0.7926, 0.7435], ["O", 0.0604, 0.848, 0.5554], ["Si", 0.6119, 0.1919, 0.4663], ["O", 0.0662, 0.17, 0.6485], ["O", 0.3385, 0.201, 0.77], ["O", 0.5673, 0.2803, 0.6382], ["O", 0.8728, 0.4455, 0.7898], ["O", 0.6574, 0.2836, 0.3351], ["O", 0.633, 0.4242, 0.2282], ["O", 0.6382, 0.8939, 0.8113], ["O", 0.1132, 0.4592, 0.8227], ["O", 0.5655, 0.7632, 0.5582], ["O", 0.0485, 0.7698, 0.6662], ["Sc", 0.8442, 0.6235, 0.8129], ["Si", 0.9153, 0.1281, 0.4854], ["O", 0.6609, 0.1234, 0.8334], ["O", 0.8922, 0.8812, 0.6261], ["Si", 0.7622, 0.0516, 0.8323], ["O", 0.1254, 0.0783, 0.8377], ["O", 0.8422, 0.0287, 0.8824], ["O", 0.0087, 0.1217, 0.4319], ["O", 0.3254, 0.9557, 0.6776], ["Si", 0.0447, 0.5339, 0.7889], ["O", 0.0666, 0.5264, 0.4001], ["O", 0.8661, 0.8315, 0.802], ["Sc", 0.6582, 0.7352, 0.777], ["Sc", 0.4103, 0.2937, 0.5867], ["O", 0.279, 0.4759, 0.4213], ["Si", 0.7053, 0.1727, 0.3536], ["Si", 0.0572, 0.0168, 0.402], ["O", 0.7309, 0.8448, 0.7095], ["O", 0.1125, 0.9579, 0.7438], ["O", 0.1616, 0.3013, 0.3334], ["O", 0.6656, 0.1656, 0.5247], ["O", 0.2987, 0.9638, 0.8036], ["Sc", 0.3328, 0.4249, 0.4948], ["Sc", 0.876, 0.6845, 0.5961], ["O", 0.839, 0.5001, 0.6388], ["Sc", 0.4781, 0.5698, 0.3843], ["O", 0.2661, 0.2253, 0.5124], ["Sc", 0.8661, 0.4628, 0.3831], ["Sc", 0.5613, 0.9438, 0.5402], ["Sc", 0.691, 0.507, 0.4857], ["O", 0.9244, 0.7317, 0.888], ["O", 0.4755, 0.5609, 0.7506], ["Si", 0.2761, 0.2548, 0.3407], ["Sc", 0.655, 0.7626, 0.488], ["O", 0.0871, 0.9376, 0.4514], ["Sc", 0.0684, 0.3434, 0.3957], ["O", 0.6126, 0.5912, 0.3236], ["O", 0.4261, 0.3654, 0.3668], ["O", 0.2437, 0.5443, 0.5149], ["Sc", 0.944, 0.9239, 0.8688], ["O", 0.7929, 0.7147, 0.5182], ["Sc", 0.7248, 0.3384, 0.5802], ["Sc", 0.6811, 0.4833, 0.6833], ["O", 0.6422, 0.1118, 0.4163], ["Sc", 0.8756, 0.1617, 0.6278], ["Sc", 0.6691, 0.7911, 0.6319], ["O", 0.6754, 0.0003, 0.6203], ["O", 0.9243, 0.3398, 0.5879], ["O", 0.0757, 0.6902, 0.8064], ["O", 0.1411, 0.6208, 0.599], ["O", 0.2714, 0.0675, 0.5854], ["O", 0.8027, 0.6424, 0.7342], ["O", 0.8733, 0.2781, 0.3623], ["O", 0.8687, 0.2774, 0.6898], ["Sc", 0.7521, 0.2461, 0.7571], ["Sc", 0.0609, 0.0298, 0.588], ["O", 0.601, 0.3415, 0.7455], ["Sc", 0.1848, 0.81, 0.734], ["O", 0.565, 0.0762, 0.7296], ["O", 0.3904, 0.4632, 0.5725], ["Si", 0.2019, 0.3058, 0.6759], ["Sc", 0.7982, 0.7174, 0.3587], ["Sc", 0.4422, 0.1742, 0.7025], ["O", 0.4556, 0.7137, 0.6592], ["O", 0.443, 0.1068, 0.4705], ["O", 0.3102, 0.3733, 0.8467], ["Sc", 0.3432, 0.616, 0.5889], ["O", 0.7566, 0.9896, 0.4782], ["O", 0.8866, 0.1608, 0.7913], ["Sc", 0.04, 0.495, 0.5286], ["O", 0.3478, 0.2393, 0.2831], ["O", 0.6819, 0.616, 0.6288], ["O", 0.1134, 0.5707, 0.7273], ["O", 0.9587, 0.1047, 0.5458], ["O", 0.5812, 0.3625, 0.5393], ["Sc", 0.9843, 0.7393, 0.4828], ["Si", 0.2176, 0.052, 0.7923], ["O", 0.6529, 0.0206, 0.3287], ["O", 0.9482, 0.9146, 0.3587], ["Sc", 0.5765, 0.3974, 0.3034], ["Sc", 0.1065, 0.2763, 0.8106], ["O", 0.8709, 0.5338, 0.5327], ["Sc", 0.3267, 0.5928, 0.7196], ["Sc", 0.2662, 0.657, 0.443], ["O", 0.645, 0.5639, 0.8286], ["O", 0.9648, 0.2948, 0.477], ["H", 0.3729, 0.7287, 0.3322], ["H", 0.6432, 0.4981, 0.2049], ["H", 0.2949, 0.1953, 0.2512], ["H", 0.8657, 0.5659, 0.2814], ["H", 0.3711, 0.7941, 0.8983], ["H", 0.3284, 0.4574, 0.8657], ["H", 0.2546, 0.7555, 0.8548], ["H", 0.002, 0.7228, 0.9014]]}, "definitions": "The barrier for holes is the channel's valence edge less the insulator's, and that for electrons is the insulator's conduction edge less the channel's. By our own rule, the glass's valence edge passes over one filled level for every 20 anions, which in oxides usually puts it 0.2 to 0.7 eV under the highest, and with nitrogen can put it further. Its conduction edge passes over up to as many empty levels that are spread over fewer than ten atoms.", "run_times": ["r²SCAN and HSE06 on the channel in our DFT code, 2 runs (3 to 12 atoms): 22 to 28 s each on 16 vCPUs (AMD EPYC, Intel Xeon).", "melt, quench and vibrations of the glass with PET-MAD, 6 runs (104 atoms): 2,207 to 3,698 s each on 4 vCPUs (AMD EPYC).", "r²SCAN relaxation of the glass in our DFT code, 6 runs (104 atoms): 106 to 353 s each on 16 vCPUs (AMD EPYC, Intel Xeon).", "levels of the glass in our DFT code, once with HSE06 and twice with dielectric-dependent PBE0, 6 runs (104 atoms): 241 to 476 s each on 16 vCPUs (AMD EPYC, Intel Xeon).", "melt and quench of the film with PET-MAD, 16 runs (129 atoms): 1,829 to 2,538 s each on 4 vCPUs (AMD EPYC).", "relaxation of the sheet on the film with PET-MAD and D3, 16 runs (165 atoms): 393 to 1,036 s each on 4 vCPUs (AMD EPYC).", "r²SCAN+rVV10 relaxation of the stack in our DFT code, 16 runs (165 atoms): 64 to 180 s each on 16 vCPUs (AMD EPYC, Intel Xeon)."]}